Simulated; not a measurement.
{"material": "amorphous Zn₆₆Hf₁₇Sn₁₇ oxide", "nominal_atomic_percent": {"Hf": 7.26, "O": 57.26, "Sn": 7.26, "Zn": 28.21}, "how_its_cells_were_made": "The learned potential PET-MAD-S 1.6 cooled 6 melts of about 99 atoms (starting temperature 2600 to 2900 K) at 56 to 170 K/ps, with its pressure corrected to DFT's, to 45% of their starting temperature, and then to 300 K in a few ps. VASP, in r²SCAN+rVV10 without spin, then relaxed each glass's atoms and volume at 0 K. Springs kept the hot anions from pairing. So fast a quench leaves more disorder than a real glass has, and the composition may really crystallise or unmix.", "cell": "Number 6 of 6. One cell's values scatter about the glass's.", "atoms_in_the_cell": {"Hf": 8, "O": 59, "Sn": 7, "Zn": 29}, "structure": {"method": "A learned potential's quench, last relaxed in r²SCAN+rVV10 by our DFT code.", "cubic_cell_side_angstrom": 10.731, "positions_angstrom": {"Hf": [[7.77, 0.29, 9.08], [5.39, 9.83, 1.92], [4.37, 0.42, 9.02], [1.78, 0.9, 1.72], [6.52, 4.3, 3.79], [9.76, 7.53, 5.65], [4.22, 1.66, 3.66], [3.99, 5.91, 8.59]], "O": [[3.75, 0.61, 1.94], [7.85, 1.1, 4.98], [6.51, 5.65, 2.23], [7.89, 3.25, 2.5], [6.0, 6.02, 4.76], [8.67, 4.65, 7.96], [6.13, 8.17, 0.83], [9.83, 10.7, 9.29], [1.45, 5.35, 9.83], [8.54, 1.73, 10.55], [4.49, 10.02, 10.64], [5.28, 4.79, 7.39], [4.15, 8.32, 2.82], [3.56, 5.37, 1.89], [0.23, 2.7, 8.96], [0.3, 7.73, 4.04], [1.22, 10.67, 0.07], [5.26, 0.07, 3.94], [6.04, 10.35, 8.13], [0.59, 0.47, 6.75], [7.64, 3.95, 5.47], [7.09, 3.91, 10.4], [5.33, 2.17, 7.51], [2.6, 6.92, 7.56], [9.05, 6.67, 1.36], [2.03, 2.86, 0.77], [4.05, 4.08, 9.89], [1.23, 10.05, 2.88], [6.89, 0.39, 1.61], [5.28, 2.92, 2.21], [5.49, 7.32, 8.31], [2.71, 1.6, 8.95], [5.79, 8.89, 5.76], [2.13, 1.8, 3.62], [8.38, 9.97, 7.26], [1.44, 7.51, 1.68], [8.03, 7.18, 6.74], [2.6, 4.09, 5.11], [10.46, 1.65, 2.12], [9.73, 4.29, 0.24], [0.05, 7.66, 9.75], [2.6, 9.44, 5.18], [8.37, 1.8, 7.74], [3.44, 9.9, 7.78], [7.8, 8.9, 9.45], [9.59, 9.44, 1.31], [6.02, 1.5, 9.93], [3.56, 1.36, 5.7], [9.36, 9.59, 4.92], [0.68, 4.63, 3.03], [8.87, 6.24, 4.29], [5.16, 3.18, 4.76], [2.91, 6.77, 4.59], [2.7, 4.24, 7.68], [3.97, 6.81, 10.39], [10.1, 2.53, 5.2], [0.06, 5.77, 6.38], [6.99, 8.86, 3.08], [0.19, 8.31, 7.14]], "Sn": [[6.81, 8.58, 7.49], [3.97, 3.25, 6.46], [2.04, 3.42, 9.46], [9.06, 3.3, 9.3], [2.18, 8.34, 3.47], [9.44, 0.59, 6.18], [6.85, 2.24, 0.96]], "Zn": [[4.8, 7.52, 4.66], [0.22, 3.49, 1.51], [8.06, 8.36, 0.78], [0.64, 8.84, 0.5], [7.94, 5.09, 1.04], [4.98, 6.71, 1.56], [0.72, 6.55, 8.23], [10.29, 6.25, 2.89], [6.94, 2.31, 6.35], [1.8, 0.52, 5.25], [5.1, 8.35, 9.92], [9.87, 0.47, 0.56], [2.37, 6.29, 0.59], [9.73, 8.88, 8.65], [5.74, 3.41, 9.03], [7.1, 10.07, 4.54], [9.06, 2.11, 3.54], [0.86, 0.74, 8.78], [7.35, 7.07, 3.46], [0.98, 3.19, 4.43], [2.06, 8.83, 7.02], [3.91, 3.69, 1.05], [4.34, 10.2, 5.99], [2.0, 5.74, 6.04], [10.04, 9.44, 3.15], [9.5, 4.26, 6.19], [2.59, 5.18, 3.46], [6.96, 5.51, 6.63], [10.31, 6.1, 10.68]]}}, "density": {"method": "The volume that VASP's r²SCAN+rVV10 gave after the learned potential's quench.", "known_error": "It was 4% from the measured density (root mean square) in 45 oxide glasses and dense films.", "g_per_cm3": 6.85}, "thermal_conductivity": {"method": "Calculated by the harmonic theory of Allen and Feldman, in r²SCAN+rVV10 without spin, by our plane-wave PAW DFT code. That relaxed the cell's atoms again at its volume, to 0.003 eV/Å, and found its force constants by perturbation theory, at 500 eV and Γ. They were interpolated to 4×4×4 wavevectors, with the long-ranged forces of the Born charges. A mode's diffusivity sums its couplings to the others by the heat flux, and we gave that sum's delta function a Gaussian's standard deviation of 0.94 meV, which is four spacings of the lower half of the modes. The modes have Bose–Einstein statistics, and the structure is frozen at every temperature. Anharmonicity, the long free paths of sound waves, any electrons' heat and a film's interfaces are left out.", "known_error": "It usually reads low, and it failed its check on films. For about 55 bulk oxide glasses at room temperature, it gave a median 0.8 of the measured value, and 0.65 to 1.1 for eight in ten. About a quarter of those were measured as diffusivities, which we multiplied by our own heat capacities. For 19 oxide and nitride films the median was 0.8 too, but that range was 0.5 to 1.6, and it predicted the changes between one laboratory's films no better than assuming none. In–Zn and In–Ga–Zn oxides read 0.45 to 0.75, and no oxide of Hf or Zr could be checked. Other temperatures are nearly unchecked, and the cold values can be much lower still, as Si₃N₄'s was at 100 K.", "at_300_k_w_per_m_k": 0.845, "along_x_y_and_z_at_300_k_w_per_m_k": [0.867, 0.811, 0.859], "by_temperature_w_per_m_k": {"100 K": 0.461, "150 K": 0.614, "200 K": 0.721, "250 K": 0.794, "300 K": 0.845, "400 K": 0.907, "500 K": 0.941, "600 K": 0.96}}, "dielectric_response": {"method": "Perturbation theory in r²SCAN+rVV10 by our DFT code, on a shifted 2×2×2 mesh, with the ions' part from the harmonic modes at Γ. One soft mode can dominate that part in a cell.", "known_error": "These weren't themselves checked against measurements. In 356 oxide cells both constants were a median 2% above those of a method in VASP, whose static constant erred by about 25% against measured oxides. That one was 1.6 to 1.8 times too high for five of nine films with much La or Zr, and only 0.4 to 0.6 of the four highest measured constants, those of Nb₂O₅, SrTa₂O₆, LaLuO₃ and a bismuth borate.", "electronic_dielectric_constant": 4.24, "static_dielectric_constant": 15.8, "mean_born_charges_e": {"Hf": 4.81, "O": -2.2, "Sn": 4.1, "Zn": 2.16}}, "notes_on_the_results": {"remarks": ["1 of the 6 melts showed Bragg peaks at first, and ended amorphous only when cooled again, faster."]}, "run_times": ["r²SCAN+rVV10 relaxation, perturbation theory with a field and Allen–Feldman sums in our DFT code (103 atoms): 697 s on 16 vCPUs (AMD EPYC)."]}